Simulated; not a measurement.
{"formula": "V3Rh4Pd", "space_group": "Pmma", "property": "electric field gradients and quadrupole couplings", "method": {"name": "r²SCAN", "program": "our DFT code", "known_error": "In our tests on 74 crystals, none a known magnet or with a U, 83 quadrupole couplings lay typically 10% from the measured ones, but small ones can be far off, and in four salts with nearly degenerate d orbitals Fe's Mössbauer splittings were mostly 1.6 to 3 times too large."}, "notes": ["The gradients are for atoms at rest. Vzz is the tensor's principal value of largest size. A coupling is the size of eQVzz/h, for the isotope's tabulated quadrupole moment Q (Stone, IAEA, INDC(NDS)-0833, 2021). A site's number counts its element's sites in the structure's order.", "The gradient at Pd is what is left of large parts that cancel. In our repeats of gradients over 0.3 × 10²¹ V/m² that passed our other checks, our DFT code's and VASP's sizes differed by over a quarter at 3 of 36 sites of Pd and 12 of 55 of Pt.", "The remaining notes are on the crystal's structure and ground state.", "r²SCAN can give a metal moments that are too large, or that the real one lacks, and can choose the wrong order."], "caution": "Some of these results are doubtful; see the notes after them.", "values": {"sites": {"V1": {"Vzz_1e21_V_per_m2": 2.11, "asymmetry": 0.81, "Vzz_axis": "along b (towards a neighbouring Pd)", "isotope": "51V", "quadrupole_coupling_size_MHz": 2.66, "highest_NQR_line_MHz": 0.53}, "V2": {"Vzz_1e21_V_per_m2": -0.34, "asymmetry": 0.08, "Vzz_axis": "towards a neighbouring V", "isotope": "51V", "quadrupole_coupling_size_MHz": 0.432, "highest_NQR_line_MHz": 0.093}, "V3": {"Vzz_1e21_V_per_m2": 1.07, "asymmetry": 0.18, "Vzz_axis": "along a", "isotope": "51V", "quadrupole_coupling_size_MHz": 1.35, "highest_NQR_line_MHz": 0.288}, "Rh1": {"Vzz_1e21_V_per_m2": 5.61, "asymmetry": 0.06}, "Rh2": {"Vzz_1e21_V_per_m2": 3.29, "asymmetry": 0.11}, "Pd": {"Vzz_1e21_V_per_m2": -4.86, "asymmetry": 0.2, "isotope": "105Pd", "quadrupole_coupling_size_MHz": 77.6, "highest_NQR_line_MHz": 23.1}}}, "structure": {"cell": {"a": 8.632, "b": 5.482, "c": 4.606}, "sites": [["V", "2a", 0, 0, 0], ["V", "2e", 0.25, 0, 0.3496], ["V", "2f", 0.25, 0.5, 0.339], ["Rh", "4h", 0, 0.2447, 0.5], ["Rh", "4k", 0.25, 0.2515, 0.8495], ["Pd", "2b", 0, 0.5, 0]], "relaxed_in": "r²SCAN", "starting_structure": "a calculated one from the Alexandria database"}, "ground_state": {"method": "r²SCAN", "program": "our DFT code", "energy_above_hull_meV_per_atom": 58, "magnetic_order": "antiferromagnetic"}, "notes_on_the_results": {"notes": ["By Löwdin's projections, V1's d orbitals hold 3.83 electrons, and dxy + dx²−y² − (dxz + dyz)/2 − dz² is +0.17, with z along the axis of Vzz; V2's d orbitals hold 3.81 electrons, and dxy + dx²−y² − (dxz + dyz)/2 − dz² is −0.03, with z along the axis of Vzz; V3's d orbitals hold 3.82 electrons, and dxy + dx²−y² − (dxz + dyz)/2 − dz² is +0.13, with z along the axis of Vzz. These counts move charge from anions to cations, so they compare only between sites with like neighbours, and to about 0.03 electron. A positive imbalance makes Vzz more positive, but uneven p orbitals, which aren't counted, often outweigh it.", "At Rh1, Rh2 and Pd, a coarser mesh of k-points may change the gradient by up to a quarter, or by 0.04 × 10²¹ V/m² where it is small.", "The gradients are those of the magnetic state, whose order, uneven filling of the orbitals or slight distortion can give a site a gradient or an asymmetry that the structure's symmetry forbids. Where it makes a site's atoms differ, the largest is given. Vzz runs from +3.18 to +3.29 at Rh2. An NQR line leaves out the hyperfine field of that order, which would split it.", "Where the asymmetry is near 1, Vzz's sign and axis say little."]}, "run_times": {"this_property": ["Our DFT code, r²SCAN single point with electric field gradients, 2 runs (32 atoms, spin-polarised): 5.0 min (128 k-points) and 7.3 min (240 k-points) on 16 vCPUs (Intel Xeon).", "Our DFT code, r²SCAN single point (32 atoms, 240 k-points, spin-polarised): 6.8 min on 16 vCPUs (Intel Xeon).", "Together these used 5.1 vCPU-hours."]}}